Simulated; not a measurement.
{"formula": "Ba8PtP2", "space_group": "C2/m", "property": "Bader charges", "method": {"name": "r²SCAN, with Bader's analysis of the density", "program": "our DFT code", "known_error": "In our tests on over 100 crystals, our DFT code's and VASP's mean charges of an element differed by 0.01 e in the median, and by about 0.3 e at most, in perchlorates, where our DFT code's match a calculation with all the electrons."}, "notes": ["Sites are numbered by element in the order of the structure's list, and are given only where an element's atoms differ by 0.05 e or more.", "A range is over the atoms of one site, which the magnetic order or its distortion makes unlike.", "A Bader charge is not an oxidation state: in a salt it's usually smaller, and in an alloy it also counts how the atoms share the space.", "Our own script averages the atoms' charges, and gives any maximum of the density on a bond between two like atoms of a non-metal or metalloid to those atoms.", "Electrons between the atoms, as in an electride, count as an atom's unless the density has a maximum there.", "The values leave out spin–orbit coupling.", "The remaining notes are on the crystal's structure and ground state.", "r²SCAN can give a metal moments that are too large, or that the real one lacks, and can choose the wrong order."], "caution": "The crystal's structure or ground state is in some doubt; see the notes after the results.", "structure": {"cell": {"a": 13.662, "b": 9.96, "c": 8.025, "beta": 108.08}, "sites": [["Ba", "4i", 0.143, 0, 0.7554], ["Ba", "4i", 0.4351, 0, 0.2624], ["Ba", "8j", 0.1471, 0.2069, 0.2574], ["Pt", "2a", 0, 0, 0], ["P", "4i", 0.3075, 0, 0.534]], "relaxed_in": "r²SCAN", "starting_structure": "a calculated one from the Alexandria database"}, "values": {"mean_charges_e": {"Ba": 0.74, "Pt": -1.93, "P": -2.0}, "charges_of_unlike_sites_e": {"Ba1": 0.53, "Ba2": {"from": 0.6, "to": 0.74}, "Ba3": {"from": 0.78, "to": 0.98}}, "mean_basin_volumes_Å3": {"Ba": 47.5, "Pt": 48.3, "P": 45.3}}, "ground_state": {"method": "r²SCAN", "program": "our DFT code", "energy_above_hull_meV_per_atom": 69, "magnetic_order": "ferromagnetic"}, "notes_on_the_results": {"notes": ["The remaining notes are on the crystal's structure and ground state.", "A distortion to a lower symmetry shifts atoms by up to 0.05 Å, which is averaged out in the structure that is given."]}, "run_times": {"this_property": ["Our DFT code, r²SCAN single point with Bader charges (11 atoms, 175 k-points, spin-polarised): 6.6 min on 16 vCPUs (AMD EPYC)."]}}